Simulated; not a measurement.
{"formula": "Ag7Au3In2", "space_group": "Cmmm", "property": "optical response and colour of a metal", "method": {"name": "r²SCAN", "program": "dft", "known_error": "In our tests on 21 metals, its reflectance near 633 nm missed the measured one by 4 percentage points in the median, but by 19 to 28 in copper, TiN and AuAl₂, and in an earlier test by 38 in VN."}, "notes": ["The spectrum is that of independent particles, without local fields or spin–orbit coupling. The free electrons' damping isn't calculated, but taken as 0.1 eV. The transitions between bands are smeared by 0.1 eV, and their lifetimes, which would smooth peaks and dips, are left out.", "A reflectance is a flat surface's at normal incidence, and the colour is that of its mirror reflection in daylight. They and ε are means over polarisations. The film is free-standing and has that mean ε, and the sunlight is AM1.5G. The sphere is far smaller than the wavelength, and a value for a range is a mean over photon energy.", "r²SCAN puts the filled d bands of Ag and Au too high, so any transitions from them begin too low, in a true metal by some tenths of an eV.", "The lowest plasmon is taken as the first energy at which ε₁ rises through zero with an ε₂ under 2, or under 5 if that zero is sharp."], "values": {"unscreened_plasma_energy_of_free_electrons_eV": 6.85, "least_unscreened_plasma_energy_over_polarisations_eV": 6.78, "polarisation_of_plasmon_and_onset": "none, as they are those of the mean ε", "lowest_plasmon_eV": null, "interband_onset_eV": null, "reflectance_percent": {"450 nm": 77, "550 nm": 85, "633 nm": 86, "650 nm": 86}, "permittivity_at_633_nm": {"ε1": -20, "ε2": 7.9}, "interband_ε2": {"0.5 eV": 113, "0.75 eV": 55, "1 eV": 32, "1.25 eV": 17, "1.5 eV": 12, "2 eV": 6.9, "3 eV": 2.9, "5 eV": 3.5}, "plasmonic_quality_−ε1/ε2_at_633_nm": 2.5, "colour_CIELAB": {"L*": 94, "a*": -1, "b*": 5, "C*": 5}, "sunlight_absorbed_by_an_opaque_piece_percent": 15, "daylight_through_a_10_nm_film_percent": 39, "width_of_hyperbolic_range_eV": 0.0, "absorption_of_a_small_sphere_in_water_um2_per_um3": {"400 to 700 nm": 24, "700 to 1350 nm": 1.7}, "mean_interband_ε2_from_800_to_2500_nm": 39}, "structure": {"cell": {"a": 3.932, "b": 29.319, "c": 4.102}, "sites": [["Ag", "2a", 0, 0, 0], ["Ag", "4i", 0, 0.2869, 0], ["Ag", "4i", 0, 0.4258, 0], ["Ag", "4j", 0, 0.0719, 0.5], ["Au", "2c", 0.5, 0, 0.5], ["Au", "4j", 0, 0.2126, 0.5], ["In", "4j", 0, 0.3562, 0.5]], "relaxed_in": "r²SCAN", "starting_structure": "a calculated one from the Alexandria database"}, "ground_state": {"method": "r²SCAN", "program": "dft", "energy_above_hull_meV_per_atom": 101, "magnetic_order": "none"}, "notes_on_the_results": {"notes": ["The free electrons' plasma energy is 6.85 eV (6.9 along a, 6.9 along b and 6.8 along c). The mean ε₁ first rises through zero at 7.86 eV, but with an ε₂ of 2.0 that is too damped to count as a plasmon. With such a loss a zero counts only if its width is under a fifth of its energy, and this one's width is more than that energy. The mean ε has no plasmon up to 22 eV.", "Up to 8 eV, the mean ε₂ of the transitions between bands has a local peak of 4.5 at 4.0 eV. It is already over 1 at 0.3 eV, the lowest energy that is looked at, so no onset is given.", "At 633 nm, by axis, ε is −20 + 6.2i along a, −21 + 5.5i along b and −18 + 12i along c. Depending on the polarisation, it reflects 88% along a, 90% along b and 79% along c, a contrast of 11 points.", "Between 0.5 and 5 eV, a small sphere of it in water absorbs with its most prominent peak at 3.33 eV, where its cross-section for each volume is 109 μm² per μm³ and ε is −4.2 + 2.5i for the polarisation that absorbs most. The sphere's plasmon needs ε₁ near −3.5 and a small ε₂.", "From 7.11 eV to 8 eV, the highest that is looked at, ε₁ is negative for one polarisation and positive for another. But to count as hyperbolic it has to be larger in size than ε₂ in both, and no such range is 0.05 eV wide. Within that stretch it comes nearest at 7.64 eV, where ε is −0.09 + 2.0i along a, −0.16 + 2.1i along b and 0.17 + 2.3i along c.", "The remaining notes are on the crystal's structure and ground state.", "The crystal's relaxation began in space group C2/m with 12 atoms in the primitive cell, and ended within 0.03 Å of the higher symmetry of space group Cmmm."]}, "run_times": {"this_property": ["r²SCAN single point with independent-particle optics (12 atoms, 288 k-points, 180 bands, k·p interpolation between the k-points): 85 s on 16 vCPUs (Intel Xeon)."]}}